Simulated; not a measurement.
{"formula": "Y2Ir3AuSi4", "space_group": "P-4m2", "property": "relaxed structure and formation energy", "method": {"name": "r²SCAN", "program": "dft", "known_error": "On alloys and other crystals with few anions or none in our tests, it missed measured formation enthalpies by 0.05 eV per atom and volumes by 1.5% on average. Its competing phases and elements may have used any of our builds. Put on one zero, their energies agreed within 0.13 meV per atom in nine of ten, but about one magnetic run in fifty ended in another state."}, "notes": ["A learned potential took the relaxation's first steps, and DFT finished it. No distortion of lower symmetry was looked for, except any that an order of spins or orbitals brings, so the crystal may be unstable against one.", "The values with spin–orbit coupling rest on a further run, with no atom moved. All the others leave it out.", "The hull is built from a list of measured and predicted phases of these elements, in the same method. Most of those were relaxed by a learned potential and then loosely by DFT, which in a few left the potential's cell as it was.", "In our tests the cohesive energies of 22 transition metals missed by 0.4 eV per atom on average, and a compound carries its elements' errors in proportion.", "The states at the Fermi level are averaged over about 0.1 eV.", "A label such as Ir1 counts that element's sites, in the structure's order.", "The formation energy is relative to hcp Y (ferromagnetic in r²SCAN, unlike the real metal; the moments lower that metal by about 40 meV per Y atom), fcc Ir, fcc Au and diamond Si.", "Our list of phases has no other structure of this formula, so none was compared."], "structure": {"cell": {"a": 4.137, "c": 9.954}, "sites": [["Y", "2g", 0, 0.5, 0.2605], ["Ir", "1a", 0, 0, 0], ["Ir", "2g", 0, 0.5, 0.6244], ["Au", "1b", 0.5, 0.5, 0], ["Si", "1c", 0.5, 0.5, 0.5], ["Si", "1d", 0, 0, 0.5], ["Si", "2g", 0, 0.5, 0.8584]], "relaxed_in": "r²SCAN", "before_relaxation": {"source": "a calculated one from the Alexandria database", "space_group": "P-4m2", "cell": {"a": 4.166, "c": 10}, "sites": [["Y", "2g", 0, 0.5, 0.262], ["Ir", "1a", 0, 0, 0], ["Ir", "2g", 0, 0.5, 0.6237], ["Au", "1b", 0.5, 0.5, 0], ["Si", "1c", 0.5, 0.5, 0.5], ["Si", "1d", 0, 0, 0.5], ["Si", "2g", 0, 0.5, 0.8582]]}}, "values": {"formation_energy_eV_per_atom": -0.963, "energy_above_hull_meV_per_atom": 82, "cohesive_energy_eV_per_atom": 6.13, "band_gap_eV": 0.0, "states_at_fermi_level_per_eV_per_atom": 0.48, "unenhanced_sommerfeld_coefficient_mJ_per_K2_per_mol_of_atoms": 1.13, "density_g_per_cm3": 10.37, "volume_Å3_per_atom": 17.04, "magnetic_order": "none", "formation_energy_with_spin_orbit_eV_per_atom": -0.964, "band_gap_with_spin_orbit_eV": 0.0, "states_at_fermi_level_with_spin_orbit_per_eV_per_atom": 0.5, "dimensions_of_bonding": 3, "is_polar": false, "nearest_neighbours_Å": {"Ir–Si": 2.33, "Au–Si": 2.5, "Y–Ir": 3.14}, "neighbours": {"Y": "6 Ir (4 at 3.14 and 2 at 3.32 Å), 8 Si at 3.16 Å and 2 Au at 3.32 Å", "Ir1": "4 Si at 2.50 Å, 4 Au at 2.93 Å and 4 Y at 3.32 Å", "Ir2": "5 Si (1 at 2.33 and 4 at 2.41 Å) and 4 Y at 3.14 Å", "Au": "4 Si at 2.50 Å, 4 Ir at 2.93 Å and 4 Y at 3.32 Å", "Si1 and Si2": "4 Ir at 2.41 Å, 4 Si at 2.93 Å and 4 Y at 3.16 Å", "Si3": "3 Ir (1 at 2.33 and 2 at 2.50 Å), 2 Au at 2.50 Å and 4 Y at 3.16 Å"}, "shortest_distances_of_other_pairs_Å": {"Ir–Ir": 3.83}, "lowest_mixture_of_other_formulas": [{"formula": "YIr2Si2", "space_group": "I4/mmm", "share_of_atoms": 0.417, "formation_energy_eV_per_atom": -1.175, "structure_is_from": "the Materials Project"}, {"formula": "Y2Ir3Si5", "space_group": "Ibam", "share_of_atoms": 0.389, "formation_energy_eV_per_atom": -1.048, "structure_is_from": "the Materials Project"}, {"formula": "YAu3", "space_group": "Pmmn", "share_of_atoms": 0.133, "formation_energy_eV_per_atom": -0.759, "structure_is_from": "the Materials Project"}, {"formula": "YIr3Si7", "space_group": "R-3c", "share_of_atoms": 0.061, "formation_energy_eV_per_atom": -0.754, "structure_is_by_analogy": true}], "energy_above_that_mixture_meV_per_atom": 82}, "notes_on_the_results": {"notes": ["No lower state came from starting with parallel or opposed spins."]}, "run_times": {"relaxation_and_ground_state": ["The learned potential PET-MAD, first guess at the structure, which DFT may not use (10 atoms): 11 s on 4 vCPUs (AMD EPYC).", "r²SCAN single point, 10 runs: from 11 s (10 atoms, 196 k-points, light settings) to 60 s (20 atoms, 100 k-points, spin-polarised, light settings) on 4 vCPUs (Intel Xeon), summing to 5.0 min.", "r²SCAN single point (20 atoms, 128 k-points, spin-polarised, light settings): 19 s on 16 vCPUs (Intel Xeon).", "r²SCAN relaxation, 2 runs (10 atoms, 5 steps): 13 s (256 k-points) and 21 s (576 k-points) on 16 vCPUs (Intel Xeon).", "r²SCAN single point with band energies (10 atoms, 256 k-points, bands at 144 k-points): 31 s on 16 vCPUs (Intel Xeon).", "r²SCAN single point with density of states (10 atoms, 147 k-points, 1,176-point k-mesh for the density of states): 24 s on 4 vCPUs (Intel Xeon).", "r²SCAN+SOC single point with density of states (10 atoms, 147 k-points, 1,176-point k-mesh for the density of states): 34 s on 16 vCPUs (Intel Xeon).", "Together these used 54 vCPU-minutes."]}}